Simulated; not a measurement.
{"formula": "CsCuO", "space_group": "Cmcm", "property": "electronic permittivity and Born charges", "method": {"name": "HSE06 perturbation theory, with the ions held, on the structure from r²SCAN+rVV10", "program": "dft", "known_error": "In our tests of HSE06 on 19 crystals without moments, the electronic permittivity was typically 2% from the measured one, and at worst 35% too low."}, "notes": ["The indices and the reflectance, at normal incidence, hold well below the gap and above the vibrations, and the polarisability is by Clausius and Mossotti's relation. A single permittivity is a mean over directions, and the single index and the reflectance follow from the mean electronic permittivity. The principal indices are listed lowest first, and the birefringence is their spread.", "Tensors have x along a and y in the plane of a and b, and a Born tensor is that of the atom at its site's listed position, with a row for each direction of the field.", "The structure's stability wasn't tested in HSE06.", "The remaining notes are on the crystal's structure and ground state.", "r²SCAN+rVV10 puts Cu's and Ag's filled d levels too high, so such a compound's gap is typically 0.8 to 1.5 eV too narrow, and can close."], "caution": "Some of these results are doubtful; see the notes after them.", "structure": {"cell": {"a": 5.958, "b": 10.303, "c": 4.925}, "sites": [["Cs", "4c", 0, 0.317, 0.25], ["Cu", "4a", 0, 0, 0], ["O", "4c", 0, 0.8709, 0.25]], "relaxed_in": "r²SCAN+rVV10", "starting_structure": "a measured one from the Crystallography Open Database"}, "values": {"electronic_permittivity": 3.38, "refractive_index": 1.84, "principal_refractive_indices": [1.712, 1.743, 2.039], "birefringence": 0.327, "reflectance_below_the_gap": 0.087, "electronic_polarisability_Å3_per_formula_unit": 7.97, "electronic_permittivity_tensor": [[2.93, 0, 0], [0, 3.04, 0], [0, 0, 4.16]], "born_charges_e": [{"site": "Cs", "mean": 1.32, "tensor": [[1.57, 0, 0], [0, 1.24, 0], [0, 0, 1.16]]}, {"site": "Cu", "mean": 0.28, "tensor": [[-0.43, 0, 0], [0, 0.41, -0.71], [0, -1.02, 0.85]]}, {"site": "O", "mean": -1.6, "tensor": [[-1.15, 0, 0], [0, -1.65, 0], [0, 0, -2.01]]}]}, "ground_state": {"method": "r²SCAN+rVV10", "program": "dft", "energy_above_hull_meV_per_atom": 0, "magnetic_order": "none"}, "notes_on_the_results": {"notes": ["Where the gap without exact exchange is narrow or closed, as it is here, HSE06's electronic permittivity can be far off."]}, "run_times": {"this_property": ["HSE06 single point (6 atoms, 75 k-points): 8 s on 16 vCPUs (AMD EPYC).", "HSE06 DFPT permittivity and Born charges with their ground state (6 atoms, 75 k-points, further k-points of its own for the field's response): 69 s on 16 vCPUs (AMD EPYC).", "Together these used 21 vCPU-minutes."]}}